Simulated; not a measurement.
{"formula": "YRh2Ga5", "space_group": "Immm", "property": "orbital make-up of the electronic states", "method": {"name": "r²SCAN, with Löwdin's projections of the states", "program": "our DFT code", "known_error": "In our tests on 61 crystals, our DFT code and VASP agreed within 0.05 eV on a centre and 1 point on a share nine times in ten, but another choice of orbitals often changes a share by 10 to 60% of itself, and typically moves a centre by 0.1 eV, or by 0.3 for an early metal's d and 0.7 for a metal's p."}, "notes": ["Our DFT code projects the states on free atoms' orbitals, made orthogonal by Löwdin's method, and our own script averages over energy, so counts and shares are approximate.", "A shell's centre is the mean energy of the middle 80% of its filled states, over all its element's atoms, and its marks are the means around their 10% and 90% points. Its count includes its share of the bonds, so a formally empty shell has one too.", "Energies are from the Fermi level, and states are counted down to −12 eV, or −17 for Y 4d, Ga 4s and Ga 4p. A shell may have gaps between its marks, so its centre is a mean and needn't be a level. Weight in a distant band can pull a mark far out, and the centre too.", "Densities of states are of both spins, and are converged to about 5%, except beside narrow peaks and in dips. Those at the Fermi level are averaged over about 0.1 eV, so beside a steep edge they take in its tail.", "The rest of the states lies in shells that aren't named, such as most elements' outer s, or in no orbital, as between the atoms. Most metals' empty p shells aren't projected on, so their neighbours' counts and shares take in part of that weight.", "The d shell of Y is wide enough to take in part of the neighbours' states, so its weight in the filled states and at the Fermi level can be too high."], "structure": {"cell": {"a": 3.898, "b": 7.146, "c": 9.938}, "sites": [["Y", "2a", 0, 0, 0], ["Rh", "4j", 0.5, 0, 0.2581], ["Ga", "2d", 0.5, 0, 0.5], ["Ga", "8l", 0, 0.1959, 0.3547]], "relaxed_in": "r²SCAN", "starting_structure": "a calculated one from the Alexandria database"}, "values": {"filled_shells": {"Y 4d": {"electrons_per_atom": 1.9, "centre_eV": -2.53, "lower_mark_eV": -6.7, "upper_mark_eV": -0.4}, "Rh 4d": {"electrons_per_atom": 8.4, "centre_eV": -2.91, "lower_mark_eV": -4.9, "upper_mark_eV": -1.2}, "Ga 4s": {"electrons_per_atom": 1.0, "centre_eV": -6.88, "lower_mark_eV": -10.2, "upper_mark_eV": -2.9}, "Ga 4p": {"electrons_per_atom": 2.1, "centre_eV": -3.83, "lower_mark_eV": -8.5, "upper_mark_eV": -0.7}}, "states_at_the_fermi_level_per_eV_per_atom": 0.38, "mean_states_per_eV_per_atom_in_ranges_from_the_fermi_level": {"−1.5 to 0 eV": 0.47, "−0.3 to 0 eV": 0.39, "0 to 0.3 eV": 0.36, "0 to 1.5 eV": 0.34}, "shares_at_the_fermi_level_percent": {"Ga 4p": 44, "Rh 4d": 30, "Y 4d": 15, "Ga 4s": 5, "the rest": 5}, "states_at_the_fermi_level_per_eV_per_atom_of_its_element": {"Y 4d": 0.47, "Rh 4d": 0.46, "Ga 4s": 0.033, "Ga 4p": 0.27}}, "ground_state": {"method": "r²SCAN", "program": "our DFT code", "energy_above_hull_meV_per_atom": 127, "magnetic_order": "none"}, "notes_on_the_results": {"notes": ["Within 1.5 eV of the Fermi level the density of states, per eV and atom and averaged over about 0.1 eV, is highest (0.65) at −1.30 eV. Within 1.5 eV of the Fermi level it is lowest (0.27) at +0.80 eV."]}, "run_times": {"this_property": ["Our DFT code, r²SCAN single point with density of states (8 atoms, 10×10×10 k-mesh, 19×19×19 k-mesh for the density of states): 86 s on 16 vCPUs (Intel Xeon)."]}}